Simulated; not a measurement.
{"formula": "Cs3Sr2PaO6", "space_group": "C2/m", "property": "relaxed structure and formation energy", "method": {"name": "r²SCAN", "program": "dft", "known_error": "On compounds of Pa to Cm in our tests, with or without rVV10, it missed over 50 measured formation enthalpies by 0.07 to 0.08 eV per atom and 147 volumes by 2.2% on average. Its competing phases and elements may have used any of our builds. Put on one zero, their energies agreed within 0.13 meV per atom in nine of ten, but about one magnetic run in fifty ended in another state."}, "notes": ["A learned potential took the relaxation's first steps, and DFT finished it. No distortion of lower symmetry was looked for, except any that an order of spins or orbitals brings, so the crystal may be unstable against one.", "The values with spin–orbit coupling rest on a further run, with no atom moved. All the others leave it out. With Pa to Cm we haven't tested the coupling's effect on the formation energy against measurement, and it can differ much between functionals and between programs.", "The hull is built from a list of measured and predicted phases of these elements, in the same method. Most of those were relaxed by a learned potential and then loosely by DFT, which in a few left the potential's cell as it was.", "In our tests the cohesive energies of Th to Cm missed by up to 1 eV per atom.", "A label such as Cs1 counts that element's sites, in the structure's order.", "The formation energy is relative to bcc Cs, fcc Sr (ferromagnetic in r²SCAN, unlike the real metal; the moments lower that metal by about 8 meV per Sr atom), tetragonal Pa and O₂ molecules.", "Our list of phases has no other structure of this formula, so none was compared.", "Few compounds of Pa have been made, so a missing competing phase is likelier than usual.", "Protactinium has no stable isotope, so this crystal is radioactive.", "Where empty 5f levels set the gap, that in r²SCAN can be far narrower than a hybrid functional's, and we haven't tested it against measurement.", "With spin–orbit coupling a gap in r²SCAN is usually too narrow, so it needn't be nearer the real one than the gap without."], "structure": {"cell": {"a": 6.434, "b": 11.139, "c": 7.18, "beta": 107.18}, "sites": [["Cs", "2a", 0, 0, 0], ["Cs", "4g", 0, 0.3306, 0], ["Sr", "4h", 0, 0.1666, 0.5], ["Pa", "2d", 0, 0.5, 0.5], ["O", "4i", 0.2666, 0, 0.6749], ["O", "8j", 0.2029, 0.3544, 0.671]], "relaxed_in": "r²SCAN", "before_relaxation": {"source": "a calculated one from the Alexandria database", "space_group": "C2/m", "cell": {"a": 6.49, "b": 11.234, "c": 7.234, "beta": 107.22}, "sites": [["Cs", "2a", 0, 0, 0], ["Cs", "4g", 0, 0.331, 0], ["Sr", "4h", 0, 0.1666, 0.5], ["Pa", "2d", 0, 0.5, 0.5], ["O", "4i", 0.2679, 0, 0.6751], ["O", "8j", 0.2022, 0.355, 0.6708]]}}, "values": {"formation_energy_eV_per_atom": -2.754, "energy_above_hull_meV_per_atom": 0, "cohesive_energy_eV_per_atom": 5.18, "band_gap_eV": 3.28, "gap_is_direct": false, "least_direct_gap_eV": 3.29, "density_g_per_cm3": 6.09, "volume_Å3_per_atom": 20.48, "magnetic_order": "none", "formation_energy_with_spin_orbit_eV_per_atom": -2.763, "band_gap_with_spin_orbit_eV": 3.01, "least_direct_gap_with_spin_orbit_eV": 3.03, "dimensions_of_bonding": 3, "is_polar": false, "nearest_neighbours_Å": {"Pa–O": 2.21, "Sr–O": 2.57, "Cs–O": 3.03}, "neighbours": {"Cs1": "6 O (4 at 3.03 and 2 at 3.28 Å)", "Cs2": "6 O (4 at 3.03 and 2 at 3.29 Å)", "Sr": "6 O (2 at 2.57, 2 at 2.58 and 2 at 2.59 Å) [SrO₆ octahedron, angles 71 to 101°]", "Pa": "6 O (4 at 2.21 and 2 at 2.22 Å) [PaO₆ octahedron, angles 86 to 94°]", "O1": "1 Pa at 2.22 Å, 2 Sr at 2.59 Å and 3 Cs (2 at 3.03 and 1 at 3.28 Å)", "O2": "1 Pa at 2.21 Å, 2 Sr at 2.57 and 2.58 Å and 3 Cs (2 at 3.03 and 1 at 3.29 Å)"}, "shortest_distances_of_other_pairs_Å": {"Cs–Cs": 3.68, "Sr–Sr": 3.71, "Sr–Pa": 3.71}, "lowest_mixture_of_other_formulas": [{"formula": "Cs5PaO5", "space_group": "C2/c", "share_of_atoms": 0.458, "formation_energy_eV_per_atom": -2.201, "structure_is_by_analogy": true}, {"formula": "CsSr2PaO5", "space_group": "Immm", "share_of_atoms": 0.375, "formation_energy_eV_per_atom": -3.178, "structure_is_from": "Alexandria"}, {"formula": "SrO", "space_group": "Fm-3m", "share_of_atoms": 0.167, "formation_energy_eV_per_atom": -2.976, "structure_is_from": "the Materials Project"}], "energy_above_that_mixture_meV_per_atom": -58}, "notes_on_the_results": {"notes": ["Through its 6 O, Sr shares edges with 3 Sr and 3 Pa. Through its 6 O, Pa shares edges with 6 Sr. That count leaves out Cs.", "The relaxed crystal is itself among the listed phases, one from Alexandria.", "No moments survive from a start with parallel spins.", "The band gap is indirect, from the zone-boundary point k = (0, 1, 0) to the zone-boundary point k = (0.5, 0.5, −0.5). The least direct gap lies at the zone-boundary point k = (0.5, 0.5, −0.5). Here k is in the reciprocal axes of the conventional cell."]}, "run_times": {"relaxation_and_ground_state": ["The learned potential PET-MAD, first guess at the structure, which DFT may not use (12 atoms): 19 s on 4 vCPUs (AMD EPYC).", "r²SCAN single point, 3 runs (12 atoms): from 15 s (3×3×3 k-mesh) to 58 s (160 k-points) on 4 vCPUs (Intel Xeon), summing to 95 s.", "r²SCAN relaxation (12 atoms, 36 k-points, 5 steps): 37 s on 4 vCPUs (Intel Xeon).", "r²SCAN single point with band energies (12 atoms, 36 k-points, bands at 108 k-points): 25 s on 16 vCPUs (Intel Xeon).", "r²SCAN single point with band energies, 2 runs (12 atoms, 36 k-points): 30 s (bands at 51 k-points) and 34 s (bands at 52 k-points) on 4 vCPUs (Intel Xeon).", "r²SCAN+SOC single point with band energies, 2 runs (12 atoms, 3×3×3 k-mesh): 11 s (bands at 10 k-points) and 14 s (with a search for the band edges over many further k-points) on 16 vCPUs (Intel Xeon).", "Together these used 28 vCPU-minutes."]}}